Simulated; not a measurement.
{"formula": "BiFe(BO3)2", "space_group": "R-3", "property": "orbital make-up of the electronic states", "method": {"name": "r²SCAN+U (U = 2.5 eV on Fe), with Löwdin's projections of the states", "program": "our DFT code", "known_error": "In our tests on eleven compounds of Cr to Ni, VASP's U, which acts on other orbitals than our DFT code's, gave the d states 1 to 9 points more of the valence edge, in one made the lowest empty state another band's, and moved the d states' centre up by up to 0.4 eV and the anion's p down by up to 0.6 in the five where those were compared, while another choice of orbitals often changes a share by 10 to 60% of itself."}, "notes": ["Our DFT code projects the states on free atoms' orbitals, made orthogonal by Löwdin's method, and our own script averages over energy, so counts and shares are approximate.", "A shell's centre is the mean energy of the middle 80% of its filled states, over all its element's atoms, and its marks are the means around their 10% and 90% points. Its count includes its share of the bonds, so a formally empty shell has one too.", "What a shell has below the lowest energy that is counted, as in the 2s bands of N, O and F, is left out, so its count can be short.", "Energies are from the valence-band top, and states are counted down to −12 eV, or −17 for Bi 6s. A shell may have gaps between its marks, so its centre is a mean and needn't be a level. Weight in a distant band can pull a mark far out, and the centre too.", "The U lowers the filled states of the shell that it acts on and raises the empty ones, so these figures depend on its size.", "The shares of the highest filled and the lowest empty state are means over any states that are degenerate with them. Those within 0.3 eV can differ, since a flatter band nearby can outweigh that state.", "The rest of the states lies in shells that aren't named, such as most elements' outer s, or in no orbital, as between the atoms. Most metals' empty p shells aren't projected on, so their neighbours' counts and shares take in part of that weight.", "These states are calculated without spin–orbit coupling, which would split Bi 6p.", "The remaining notes are on the crystal's structure and ground state.", "In our tests on oxides, the gap in r²SCAN with a U missed measured ones by 0.5 eV on average, and was about as often too wide as too narrow.", "r²SCAN+U can choose the wrong magnetic order, or give one to a crystal that really has none."], "structure": {"cell": {"a": 4.875, "c": 15.823}, "sites": [["Bi", "3a", 0, 0, 0], ["Fe", "3b", 0, 0, 0.5], ["B", "6c", 0, 0, 0.2399], ["O", "18f", 0.0331, 0.4069, 0.9089]], "relaxed_in": "r²SCAN+U (U = 2.5 eV on Fe)", "starting_structure": "a calculated one, made by putting other elements into a structure from the Materials Project or the Crystallography Open Database and relaxing it with the learned potential PET-OMat"}, "values": {"filled_shells": {"Bi 6s": {"electrons_per_atom": 1.9, "centre_eV": -8.39, "lower_mark_eV": -10.1, "upper_mark_eV": -0.7}, "Bi 6p": {"electrons_per_atom": 1.2, "centre_eV": -4.4, "lower_mark_eV": -6.6, "upper_mark_eV": -2.2}, "Fe 3d": {"electrons_per_atom": 5.6, "centre_eV": -6.22, "lower_mark_eV": -7.9, "upper_mark_eV": -2.3}, "B 2p": {"electrons_per_atom": 1.0, "centre_eV": -5.07, "lower_mark_eV": -7.1, "upper_mark_eV": -2.6}, "O 2p": {"electrons_per_atom": 5.0, "centre_eV": -3.53, "lower_mark_eV": -6.8, "upper_mark_eV": -1.1}}, "shares_within_0.3_eV_of_the_valence_band_top_percent": {"O 2p": 78, "Bi 6s": 12, "Fe 3d": 6, "B 2p": 1, "the rest": 3}, "shares_within_0.3_eV_of_the_conduction_band_bottom_percent": {"Fe 3d": 90, "O 2p": 6, "Bi 6p": 2, "B 2p": 1, "the rest": 1}, "shares_of_the_highest_filled_state_percent": {"O 2p": 79, "Bi 6s": 13, "Fe 3d": 5, "B 2p": 1, "Bi 6p": 1, "the rest": 2}, "shares_of_the_lowest_empty_state_percent": {"Fe 3d": 92, "O 2p": 4, "Bi 6p": 3, "the rest": 1}}, "ground_state": {"method": "r²SCAN+U", "program": "our DFT code", "energy_above_hull_meV_per_atom": 11, "magnetic_order": "antiferromagnetic"}, "run_times": {"this_property": ["Our DFT code, r²SCAN+U single point with density of states (20 atoms, 90 k-points, 1,001-point k-mesh for the density of states, spin-polarised): 70 s on 16 vCPUs (AMD EPYC)."]}}